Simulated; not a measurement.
{"material": "amorphous SiO₂/largely crystalline HfO₂ with an oxide layer of 75% Ti and 25% Sr", "family": "dipole layers between amorphous silica and largely crystalline hafnia", "design": {"dopant": "Ti", "codopant": "Sr", "share": 25}, "added_cations_1e14_per_cm2": {"Sr": 1.81, "Ti": 5.44}, "method": "Learned potentials made this structure. NEP89 quenched the two films, and PET-MAD relaxed them, and then, with every mass set to 25 u, melted the middle of the stack at 5000 K, held it at 3200 K for 4.5 ps, cooled it to 1400 K in 9 ps and then to 100 K, and relaxed it. r²SCAN at 500 eV (PAW, Γ point, dipole correction) then relaxed it for up to 12 steps, towards 0.12 eV/Å. Atoms tagged 0 stayed where the potentials put them, and those tagged 2 moved as one body. The undoped stacks' and crystalline oxides' values were calculated beforehand in the DFT code, with the same PAW files. A threshold shift is the vacuum step of a blank, which is the same stack with a layer of HfO₂, less this stack's.", "check_against_measurements": "This method missed its check: for six elements, differences between mean shifts were 0.32 V off, where 0.25 was allowed and predicting no change gives 0.44. That supports a large change's direction, and not its size. The other quantities are unchecked. Measured with Sr alone, in other stacks: the most negative of five caps of unknown dose (Kirsch et al., Applied Physics Letters, 2008), whose shifts were 0.25 to 0.6 V in size (Sivasubramani et al., VLSI Symposium 2007). Measured with Ti alone, in other stacks: about +0.25 V for 1 nm of its oxide (Maeng et al., Applied Physics Letters 96, 082905, 2010).", "limits": "There is no silicon channel, gate metal or fixed charge, and the layer was put at the interface by hand. The potentials have no explicit long-range electrostatics. PET-MAD's energies favour large dipoles more than r²SCAN's do, so it probably exaggerates differences between layers. The slab's free faces can set its gap. The melt's height is fixed by an assumed volume for each oxide, which the added thickness mostly repeats.", "note": "This is one small glass. Its step scatters from glass to glass by 0.6 to 1.2 V, depending on the layer, so only the mean of many is a prediction. A state's shares are as the DFT code divides it among the atoms, and another division would give other shares.", "zero_of_the_shifts": "The blank only adds HfO₂ to HfO₂, which should shift nothing, yet its vacuum step lies 0.26 ± 0.05 V from that of the stack with no layer, for an unknown cause. So the zero of these shifts is unsure by about that much, and those from the blank were mostly more negative than the measured ones.", "threshold_shift_of_all_cells_V": {"mean": -0.443, "standard_error": 0.079, "cells": 128, "mean_from_the_stack_with_no_layer": -0.178}, "r2SCAN": {"vacuum_step_hafnia_less_silica_eV": -0.906, "slab_gap_eV": 3.117, "highest_filled_state_shares": {"O": 0.96, "Si": 0.0, "Hf": 0.04, "Ti": 0.0, "Sr": 0.0}, "lowest_empty_state_shares": {"O": 0.21, "Si": 0.02, "Hf": 0.01, "Ti": 0.75, "Sr": 0.0}, "threshold_shift_V": -0.613, "largest_force_left_eV_per_angstrom": 0.109, "dopants": {"Sr": {"effective_coordination_number": 6.87, "oxygen_bond_angstrom": 2.621, "share_of_its_oxygens_on_Si": 0.27, "share_of_its_oxygens_on_Hf": 0.87}, "Ti": {"effective_coordination_number": 4.4, "oxygen_bond_angstrom": 1.872, "share_of_its_oxygens_on_Si": 0.23, "share_of_its_oxygens_on_Hf": 0.81}}, "Si_O_Si_bridges": 43, "oxygens_on_one_Si": 10, "O_O_bonds": 0}, "structure_from_the_learned_potentials": {"cell_angstrom": [10.5, 10.5, 29.0], "elements": "O Si O Si O O O Si O O Si Si O O Si Si O Si O Si O O O O O O Si O O Si Si O Si O O O O O O O O O Si O Si Si Si Si O O O O O O O O Si Si O O O O Si Si O O Si O O O O Si O O Hf O Hf O O O O O O O Hf Hf O Hf O O O O O O O O O O O Hf O Hf O O O Hf Hf O Hf O Hf O O O O Hf O O O O O Hf Hf Hf O Hf O Hf O O O O O Hf Hf O Hf Hf Hf O Hf O Hf O O Ti O O O Sr O O O Ti Ti Sr O O O Ti Ti O O Ti O O", "tags": "1001101011100111000101100011100111001000000110010111100010001011001111101211211111111112221221112222222121112221222121212221111122212112222111221111111111111111111111", "positions_angstrom": [[5.062, 1.937, 12.436], [8.084, 5.656, 6.744], [2.458, 1.23, 7.941], [2.168, 0.524, 11.669], [4.237, 6.187, 10.078], [4.621, 7.228, 5.65], [2.473, 3.154, 9.996], [8.967, 0.831, 7.329], [3.589, 10.356, 11.182], [5.48, 8.457, 10.725], [2.336, 3.509, 11.587], [7.81, 8.662, 6.946], [7.625, 8.585, 8.579], [8.152, 6.764, 10.592], [1.825, 8.141, 12.525], [6.572, 9.2, 9.718], [8.011, 5.58, 8.373], [2.859, 3.557, 5.912], [8.404, 7.239, 6.418], [7.949, 6.654, 12.198], [5.014, 1.647, 7.387], [6.392, 6.39, 12.619], [8.812, 0.121, 13.179], [6.356, 9.006, 6.314], [0.539, 3.223, 8.109], [4.599, 8.04, 8.113], [5.111, 0.856, 13.65], [9.358, 4.444, 10.432], [5.974, 4.202, 11.203], [5.016, 5.669, 6.064], [3.93, 6.607, 8.539], [7.427, 9.98, 10.863], [1.221, 7.4, 9.44], [1.06, 4.485, 11.814], [9.648, 1.973, 6.38], [4.716, 5.544, 7.642], [1.166, 0.765, 10.425], [10.43, 6.488, 9.097], [6.643, 5.344, 5.98], [5.637, 10.237, 8.903], [2.336, 6.854, 8.297], [2.965, 3.714, 7.523], [6.07, 1.26, 8.534], [7.534, 2.189, 11.819], [4.481, 9.14, 11.811], [10.417, 3.417, 6.59], [4.815, 8.59, 6.584], [8.586, 9.625, 11.954], [9.85, 0.458, 8.623], [9.852, 9.5, 10.982], [8.264, 8.188, 12.72], [2.277, 2.019, 12.315], [1.473, 7.398, 11.084], [3.967, 4.629, 5.317], [7.546, 1.38, 7.887], [0.984, 8.976, 9.189], [6.091, 2.588, 11.333], [3.644, 0.997, 6.799], [3.87, 9.921, 6.368], [9.304, 4.615, 6.36], [4.953, 8.394, 16.316], [1.226, 3.705, 5.608], [9.025, 5.807, 9.599], [9.946, 4.376, 11.965], [8.76, 9.914, 6.541], [3.258, 1.998, 5.552], [0.152, 10.198, 9.768], [5.306, 9.818, 13.056], [5.8, 2.142, 9.826], [6.494, 1.01, 14.501], [1.589, 9.802, 12.608], [2.073, 2.758, 8.475], [1.694, 8.544, 16.586], [3.456, 9.151, 21.862], [8.938, 3.684, 18.352], [7.299, 2.354, 18.029], [1.704, 8.037, 22.147], [1.346, 7.828, 19.836], [0.476, 4.711, 18.804], [5.286, 2.374, 16.5], [7.085, 10.239, 17.138], [1.904, 2.608, 15.779], [5.524, 7.992, 19.941], [10.477, 2.261, 17.953], [3.362, 1.547, 19.447], [1.353, 4.053, 17.106], [7.016, 7.813, 17.937], [10.455, 0.124, 23.25], [8.703, 4.222, 23.676], [5.202, 4.221, 23.683], [5.262, 0.012, 19.088], [8.706, 1.416, 23.625], [1.706, 9.476, 23.674], [3.271, 3.194, 17.941], [3.533, 8.159, 18.372], [4.332, 5.53, 16.834], [10.454, 9.151, 21.861], [8.703, 9.473, 23.676], [5.204, 6.664, 23.626], [3.456, 5.371, 23.252], [10.451, 1.374, 21.665], [3.456, 0.12, 23.253], [1.701, 6.665, 23.619], [8.814, 2.488, 20.043], [1.7, 1.417, 23.622], [0.029, 1.09, 19.578], [10.318, 6.435, 19.57], [7.519, 3.792, 14.449], [6.954, 0.122, 23.252], [3.457, 3.902, 21.861], [8.702, 2.786, 22.15], [8.743, 7.825, 19.974], [6.95, 3.902, 21.862], [3.456, 1.374, 21.67], [5.205, 9.472, 23.679], [0.104, 7.403, 15.722], [6.949, 6.625, 21.67], [0.148, 9.981, 18.222], [6.952, 9.153, 21.86], [1.667, 2.426, 20.053], [10.454, 6.624, 21.666], [8.703, 8.037, 22.15], [6.953, 5.37, 23.254], [3.364, 7.265, 16.605], [5.182, 2.45, 19.928], [8.778, 8.973, 18.047], [9.815, 4.223, 16.438], [6.938, 6.528, 19.587], [1.707, 4.223, 23.676], [3.455, 6.625, 21.668], [5.208, 1.415, 23.628], [9.819, 3.083, 12.902], [8.706, 6.662, 23.62], [8.309, 2.069, 13.623], [5.247, 4.104, 17.786], [10.455, 3.9, 21.861], [5.204, 8.034, 22.151], [1.706, 2.786, 22.148], [10.455, 5.371, 23.249], [8.668, 1.596, 15.685], [6.898, 1.154, 19.609], [5.639, 5.108, 19.389], [5.203, 2.784, 22.153], [6.953, 1.376, 21.668], [1.099, 7.581, 13.853], [8.284, 4.875, 15.622], [9.987, 7.259, 17.761], [2.986, 0.6, 17.52], [9.123, 5.616, 12.69], [7.082, 8.596, 14.988], [9.397, 9.04, 16.026], [3.55, 4.445, 12.174], [7.286, 4.729, 17.17], [5.366, 8.84, 18.274], [3.482, 1.803, 16.278], [0.396, 0.536, 15.93], [3.508, 7.99, 12.484], [1.608, 5.889, 16.304], [8.584, 5.248, 19.574], [4.915, 5.538, 11.626], [1.819, 9.093, 18.616], [3.856, 0.928, 14.651], [1.999, 10.453, 19.805], [7.024, 1.368, 16.363], [8.745, 6.583, 15.211], [8.548, 10.496, 19.453]]}, "structure_after_r2SCAN": {"cell_angstrom": [10.5, 10.5, 29.0], "elements": "O Si O Si O O O Si O O Si Si O O Si Si O Si O Si O O O O O O Si O O Si Si O Si O O O O O O O O O Si O Si Si Si Si O O O O O O O O Si Si O O O O Si Si O O Si O O O O Si O O Hf O Hf O O O O O O O Hf Hf O Hf O O O O O O O O O O O Hf O Hf O O O Hf Hf O Hf O Hf O O O O Hf O O O O O Hf Hf Hf O Hf O Hf O O O O O Hf Hf O Hf Hf Hf O Hf O Hf O O Ti O O O Sr O O O Ti Ti Sr O O O Ti Ti O O Ti O O", "tags": "1001101011100111000101100011100111001000000110010111100010001011001111101211211111111112221221112222222121112221222121212221111122212112222111221111111111111111111111", "positions_angstrom": [[5.199, 2.034, 12.393], [8.084, 5.656, 6.744], [2.458, 1.23, 7.941], [2.245, 0.573, 11.602], [4.249, 6.215, 10.078], [4.621, 7.228, 5.65], [2.513, 3.184, 9.972], [8.967, 0.831, 7.329], [3.669, 10.41, 11.123], [5.539, 8.459, 10.724], [2.419, 3.556, 11.56], [7.81, 8.662, 6.946], [7.625, 8.585, 8.579], [8.166, 6.739, 10.581], [1.914, 8.204, 12.453], [6.598, 9.218, 9.707], [8.011, 5.58, 8.373], [2.859, 3.557, 5.912], [8.404, 7.239, 6.418], [7.999, 6.654, 12.188], [5.014, 1.647, 7.387], [6.458, 6.366, 12.629], [8.824, 0.131, 13.133], [6.356, 9.006, 6.314], [0.539, 3.223, 8.109], [4.599, 8.04, 8.113], [5.256, 0.942, 13.591], [9.427, 4.442, 10.406], [6.086, 4.271, 11.083], [5.016, 5.669, 6.064], [3.93, 6.607, 8.539], [7.466, 10.025, 10.818], [1.228, 7.403, 9.426], [1.17, 4.574, 11.772], [9.648, 1.973, 6.38], [4.716, 5.544, 7.642], [1.22, 0.798, 10.372], [10.43, 6.488, 9.097], [6.643, 5.344, 5.98], [5.637, 10.237, 8.903], [2.336, 6.854, 8.297], [2.965, 3.714, 7.523], [6.07, 1.26, 8.534], [7.665, 2.275, 11.699], [4.559, 9.205, 11.787], [10.417, 3.417, 6.59], [4.815, 8.59, 6.584], [8.615, 9.643, 11.904], [9.85, 0.458, 8.623], [9.903, 9.528, 10.972], [8.301, 8.203, 12.649], [2.349, 2.058, 12.27], [1.551, 7.421, 11.048], [3.967, 4.629, 5.317], [7.546, 1.38, 7.887], [0.984, 8.976, 9.189], [6.201, 2.66, 11.262], [3.644, 0.997, 6.799], [3.87, 9.921, 6.368], [9.304, 4.615, 6.36], [5.218, 8.722, 16.161], [1.226, 3.705, 5.608], [9.039, 5.795, 9.589], [10.059, 4.412, 11.916], [8.76, 9.914, 6.541], [3.258, 1.998, 5.552], [0.187, 10.222, 9.753], [5.411, 9.907, 12.992], [5.804, 2.163, 9.801], [6.641, 1.101, 14.43], [1.663, 9.859, 12.541], [2.073, 2.758, 8.475], [1.952, 8.804, 16.406], [3.764, 9.447, 21.667], [9.222, 3.974, 18.167], [7.59, 2.62, 17.844], [2.012, 8.333, 21.952], [1.634, 8.094, 19.644], [0.693, 4.957, 18.614], [5.536, 2.634, 16.327], [7.296, 10.513, 17.125], [2.16, 2.874, 15.587], [5.823, 8.294, 19.754], [10.776, 2.531, 17.742], [3.667, 1.823, 19.286], [1.641, 4.279, 16.958], [7.305, 8.076, 17.74], [10.762, 0.42, 23.055], [9.011, 4.518, 23.481], [5.51, 4.517, 23.489], [5.48, 0.307, 18.956], [9.014, 1.712, 23.43], [2.014, 9.772, 23.479], [3.539, 3.516, 17.739], [3.816, 8.425, 18.194], [4.662, 5.837, 16.557], [10.761, 9.448, 21.666], [9.011, 9.77, 23.481], [5.512, 6.96, 23.432], [3.763, 5.667, 23.057], [10.759, 1.67, 21.471], [3.764, 0.417, 23.058], [2.009, 6.962, 23.424], [9.128, 2.788, 19.841], [2.008, 1.713, 23.428], [0.325, 1.386, 19.391], [10.602, 6.681, 19.416], [7.704, 3.822, 14.373], [7.262, 0.418, 23.058], [3.764, 4.198, 21.666], [9.01, 3.082, 21.955], [9.035, 8.109, 19.798], [7.258, 4.199, 21.668], [3.764, 1.671, 21.475], [5.512, 9.769, 23.485], [0.313, 7.583, 15.644], [7.257, 6.921, 21.476], [0.434, 10.254, 18.066], [7.26, 9.449, 21.665], [1.973, 2.723, 19.849], [10.762, 6.92, 21.471], [9.011, 8.333, 21.955], [7.26, 5.667, 23.059], [3.637, 7.563, 16.423], [5.486, 2.748, 19.731], [9.063, 9.251, 17.939], [10.08, 4.47, 16.207], [7.215, 6.812, 19.397], [2.015, 4.52, 23.481], [3.763, 6.921, 21.474], [5.515, 1.712, 23.434], [9.995, 3.086, 12.811], [9.013, 6.959, 23.425], [8.445, 2.128, 13.504], [5.511, 4.414, 17.551], [10.763, 4.196, 21.666], [5.512, 8.331, 21.956], [2.014, 3.082, 21.954], [10.763, 5.668, 23.054], [8.903, 1.678, 15.533], [7.163, 1.419, 19.415], [5.897, 5.423, 19.147], [5.511, 3.081, 21.958], [7.26, 1.673, 21.474], [1.208, 7.638, 13.768], [8.535, 5.053, 15.406], [10.25, 7.51, 17.639], [3.235, 0.894, 17.373], [9.199, 5.62, 12.667], [7.379, 8.849, 14.937], [9.651, 9.266, 15.915], [3.663, 4.446, 12.149], [7.581, 4.968, 16.972], [5.652, 9.144, 18.092], [3.724, 2.078, 16.118], [0.7, 0.737, 15.756], [3.584, 8.074, 12.466], [1.892, 6.143, 16.231], [8.846, 5.536, 19.384], [5.004, 5.557, 11.59], [2.11, 9.374, 18.448], [3.995, 1.048, 14.572], [2.288, 10.731, 19.644], [7.261, 1.606, 16.243], [8.964, 6.796, 15.081], [8.848, 10.795, 19.31]]}, "run_times": ["melt and quench of 2 cells with the learned potential PET-MAD, 64 runs (166 atoms): 2,059 to 6,243 s each on 4 vCPUs (AMD EPYC, Intel Xeon).", "r²SCAN relaxation, 128 runs (166 atoms): 95 to 902 s each on 16 vCPUs (AMD EPYC, Intel Xeon).", "HSE06 single point, 4 runs (166 atoms): 474 to 616 s each on 16 vCPUs (AMD EPYC)."]}